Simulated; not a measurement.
{"step": "SiH3F* → SiH2F* + H*", "face": "Ti₅Si₃(0001)", "about": "Part of a network of reactions for the thermal atomic layer deposition of Ti5Si3 on itself. The slab was cut from the crystal at rev-vdW-DF2's lattice (a = 7.444, c = 5.105 Å), and is 7.7 Å thick, with its lowest 53% of atoms held and Si and Ti outermost. In rev-vdW-DF2 it had the lowest surface energy of 13 endings of 3 low-index faces that aren't polar, each in its smallest cell, at chemical potentials midway between those of the film's equilibria with its two neighbouring solids. It's a magnet in rev-vdW-DF2, with up to 0.3 μB on an atom, and the learned potentials that proposed its structures take no spin. In rev-vdW-DF2's tests of this slab with Cl, CO and an adatom, a finer k-mesh than the energies' moved an energy of adsorption by up to 0.005 eV (0.2%), and more held layers by 0.08 eV (3.8%), where the percentages are of those energies' mean size. The moments lie in the slab's held underside, and the calculated crystal has none. They vary by a few μB a cell with the method and the k-mesh, at little cost in energy. r²SCAN+rVV10 would make the clean slab a stronger magnet, and 10 meV an atom lower than without spin, but that state isn't used.", "method": "Plane-wave PAW DFT in our DFT code. rev-vdW-DF2 made the structures and vibrations, from starts that learned potentials proposed, and r²SCAN+rVV10, optB88-vdW and RPBE are single points on those structures. optB88-vdW is close kin to rev-vdW-DF2, so their agreement shows little, and RPBE has no dispersion, so it binds large fragments too weakly. A star marks what is adsorbed. Each fragment is alone in its cell on a clean face, where a film that grows is crowded and rough. Energies are electronic, with no zero-point energy unless they say so. The slab is Ti54Si36, with its lowest 48 atoms held, in a cell of 1.44 nm² by 25 Å, with a dipole correction. Its k-mesh is 2×2 shifted for structures and 3×3 shifted for energies, which are extrapolated from a Gaussian smearing of 0.2 eV. Each energy had a search for lower electronic states. rev-vdW-DF2's also tested for a magnet, and the other methods have spin only where it found one. Wavenumbers are with the slab held still, so by the reduced mass the stretch of a bond to one of its atoms is too low, by up to about half where that atom is much the lighter. Reactants and products are each at their lowest found, and apart, from runs that aren't among those timed here. For a metal complex that any cycle doses, a whole silane, H2, O2, O3 and N2O, that is only among the forms in which it lands from the gas. Free molecules and solids were relaxed in rev-vdW-DF2 too, in cells and meshes of their own, and each method has one cutoff for them and the slab. Atoms count as bonded within 1.22 times the sum of their covalent radii plus 0.1 Å, and hollows of different stacking aren't told apart.", "search": "The learned potential PET-MAD began 18 scans and 40 guesses with the bonds half made, and refined the lowest, which it also tried at 24 other places. Another learned potential climbed from 32 copies of the lowest tops. DFT tried 3 of the lowest paths, and a lower one may exist. Moves between sites and conformers are taken to be faster than the step. One calculator jumped between all these structures, which is the likely cause of any warning on its trajectory's energy.", "known_errors": ["Against 15 barriers of small molecules on Ru, Rh, Ir and NiAl, derived from measurements (three are those of functionals that match molecular beams, one of them RPBE), the mean absolute error was 0.41 eV (46% of the mean size) in rev-vdW-DF2, 0.50 (55%) in r²SCAN+rVV10, 0.35 (39%) in optB88-vdW and 0.16 (18%) in RPBE. On average rev-vdW-DF2 put the 7 from the gas 0.56 eV (77%) too low, the 5 splittings on the surface 0.29 eV (31%) too low and the 3 recombinations 0.28 eV (22%) too high. In rev-vdW-DF2, 29 differences between them of over 0.2 eV (0.87 on average) were 58% off, and 86% had the right sign. So rev-vdW-DF2 missed our pass mark (0.2 eV and 25%, with differences under 50% off and 85% right in sign). RPBE met it. Trends between faces are barely tested. No measured case had a halogen, a precursor or a large ligand, or was on Mo or a silicide.", "A random 162 steps were searched again on PET-MAD alone, about three times as hard and from another seed. In rev-vdW-DF2 its top was over 0.1 eV lower (about 14% of a typical barrier) in 24, and that much higher in 11. Only 10 of the lower ones were converged saddles that lead to the products, and those were at most 0.5 eV lower.", "As a test of the program alone, VASP made r²SCAN+rVV10 single points on the same structures for 1099 steps of smaller fragments without spin. Its barriers differed from our DFT code's by a mean 0.004 eV (0.6% of their mean size), and by at most 0.03."], "outcome": "The top is a saddle that was converged on DFT's forces, with a negative curvature along its mode. DFT relaxations from its two sides gave the structures before and after it. Those could stop at 0.05 eV/Å, so either may be a shelf and no true minimum. The saddle's mode hardly changes the reacting Si–H distance, so it's mainly another motion, such as a turn, a slide or an approach to the slab.", "top_above_the_reactants_eV": {"rev-vdW-DF2": 0.52, "r²SCAN+rVV10": 0.56, "optB88-vdW": 0.52, "RPBE": 0.61, "range": "0.09 eV, 16% of their mean size (0.04 eV without RPBE)"}, "top_above_the_free_molecule_eV": {"rev-vdW-DF2": -2.02, "r²SCAN+rVV10": -2.17, "optB88-vdW": -1.9, "RPBE": -1.19, "range": "0.98 eV, 54% of their mean size (0.27 eV without RPBE)", "signs": "agree"}, "reaction_energy_eV": {"rev-vdW-DF2": -0.95, "r²SCAN+rVV10": -0.97, "optB88-vdW": -0.93, "RPBE": -0.86, "range": "0.11 eV, 12% of their mean size (0.04 eV without RPBE)", "signs": "agree"}, "rates": {"about": "By transition-state theory, at kT/h over the highest in free energy of the top and the two sides, with no tunnelling, diffusion or count of equivalent paths. Where two fragments meet, a constant is per site, and is to be multiplied by both coverages. The adsorbate's atoms vibrate harmonically on a rigid slab, with imaginary modes and those under 50 cm⁻¹ raised to that, which understates the entropy of what is loosely bound.", "°C": [200, 300, 400], "forward": {"rev-vdW-DF2_zero_point_change_to_the_top_eV": -0.06, "rev-vdW-DF2_prefactor_over_the_top_at_300_°C_per_s": "4.6e+12", "log10_rate_constant_per_s": {"rev-vdW-DF2": [7.7, 8.6, 9.3], "r²SCAN+rVV10": [7.3, 8.3, 9.0], "optB88-vdW": [7.8, 8.7, 9.3], "RPBE": [6.7, 7.8, 8.6], "range": [1.1, 0.9, 0.7], "range_without_RPBE": [0.5, 0.4, 0.3]}}, "backward": {"rev-vdW-DF2_zero_point_change_to_the_top_eV": -0.05, "rev-vdW-DF2_prefactor_over_the_top_at_300_°C_per_s": "3.9e+12", "log10_rate_constant_per_s": {"rev-vdW-DF2": [-2.6, 0.1, 2.0], "r²SCAN+rVV10": [-3.3, -0.4, 1.5], "optB88-vdW": [-2.3, 0.3, 2.2], "RPBE": [-2.7, 0.0, 1.9], "range": [1.0, 0.7, 0.7], "range_without_RPBE": [1.0, 0.7, 0.7]}}, "from_the_gas": {"about": "Of an ideal gas that is trapped at every collision, and then either leaves or takes this step, on 15 sites a nm².", "collisions_per_site_and_s_at_10_Pa": [11000.0, 10000.0, 9600.0], "log10_chance_per_collision": {"rev-vdW-DF2": [0.0, 0.0, 0.0], "r²SCAN+rVV10": [0.0, 0.0, 0.0], "optB88-vdW": [0.0, 0.0, 0.0], "RPBE": [0.0, 0.0, 0.0], "range": [0.0, 0.0, 0.0], "range_without_RPBE": [0.0, 0.0, 0.0]}}}, "in_rev-vdW-DF2": {"apart": {"SiH3F*": "Si to 3 Ti; H to 1 Ti (×3)", "SiH2F*": "Si to 3 Ti; H to 1 Ti (×2)", "H*": "H to 3 Ti"}, "along_the_path": {"before": {"eV_against_the_top_on_the_structures_mesh": -0.31, "parting_Si2–H4_Å": 1.66, "bonded": "F to 1 Ti; Si to 3 Ti; H to 1 Ti (×2)"}, "top": {"eV_against_the_top_on_the_structures_mesh": 0.0, "parting_Si2–H4_Å": 2.15, "bonded": "F to 1 Ti; Si to 3 Ti; H to 1 Ti; H to 1 Si and 1 Ti"}, "after": {"eV_against_the_top_on_the_structures_mesh": -0.03, "parting_Si2–H4_Å": 2.19, "bonded": "F to 1 Ti; Si to 3 Ti; H to 1 Ti; H to 1 Si and 2 Ti"}}, "at_the_top": {"bonds_to_the_slab_Å": {"F1–Ti(s)": [2.18], "Si2–Ti(s)": [2.53, 2.62, 2.79], "H3–Ti(s)": [1.98], "H4–Si(s)": [1.71], "H4–Ti(s)": [1.89]}, "own_bonds_Å": {"F1–Si2": 1.74, "Si2–H3": 1.58, "Si2–H5": 1.49}, "bader_charge_e": -1.25, "bader_charges_e": {"F1": -0.86, "Si2": 1.45, "H3": -0.66, "H4": -0.57, "H5": -0.62}, "work_function_eV": {"clean": 4.54, "with_it": 4.58}, "d_band_centre_of_the_bonded_atoms_when_clean_eV": 0.95, "moment_of_the_cell_μB": {"clean": 2.07, "with_it": 3.18}, "largest_move_of_a_slab_atom_Å": 0.2, "wavenumbers_cm-1": "64 140 203 247 273 390 491 548 606 767 875 1157 1257 1702 2137", "structure_Å": "F1 0.00 0.00 2.08; Si2 1.52 -0.78 1.75; H3 1.17 -2.32 1.78; H4 1.75 1.23 1.03; H5 2.18 -0.58 3.07; Ti(s) -0.28 0.36 -0.06; Ti(s) 1.36 -2.41 -0.19; Ti(s) 2.87 0.33 -0.20; Si(s) 1.40 2.43 -0.14"}}, "doubts": ["Some of these results are doubtful; see the notes after them."], "notes_on_the_results": {"doubts": ["SiH3F* has no spin in r²SCAN+rVV10, which would make the slab a stronger magnet. Its energy includes rev-vdW-DF2's change with spin less the clean slab's, of -0.02 eV.", "SiH3F* had the program's warning on its electronic state: unconfirmed state.", "SiH2F* has no spin in r²SCAN+rVV10, which would make the slab a stronger magnet. Its energy includes rev-vdW-DF2's change with spin less the clean slab's, of -0.01 eV.", "SiH2F* had the program's warning on its electronic state: unconfirmed state.", "H* has no spin in r²SCAN+rVV10, which would make the slab a stronger magnet. Its energy includes rev-vdW-DF2's change with spin less the clean slab's, of -0.03 eV.", "H* had the program's warning on its electronic state: changed order, unconfirmed state.", "On a rigid slab the saddle has no imaginary mode, so its lowest one is left out of the rates.", "The top has no spin in r²SCAN+rVV10, which would make the slab a stronger magnet. Its energy includes rev-vdW-DF2's change with spin less the clean slab's, of -0.03 eV.", "The top had the program's warning on its electronic state: unconfirmed state.", "On PET-MAD the molecule broke as it landed in 11 of 40 tries, so it probably also has a faster way to split than this one."]}, "run_times": ["a search for a fragment's poses with the learned potential PET-MAD (95 atoms): 642 s on 16 vCPUs (Intel Xeon).", "a search for a step's saddles with the learned potential PET-MAD (95 atoms): 784 s on 16 vCPUs (AMD EPYC).", "rev-vdW-DF2 search for a saddle and its ends in our DFT code, with the learned potential PET-MAD choosing the steps, 2 runs (95 atoms): 1,942 to 2,727 s each on 16 vCPUs (AMD EPYC).", "rev-vdW-DF2 relaxation of a slab in our DFT code (90 atoms): 360 s on 16 vCPUs (AMD EPYC).", "rev-vdW-DF2 single point on a slab in our DFT code, with a search for lower electronic states, 5 runs (90 to 95 atoms): 38 to 9,352 s each on 16 vCPUs (AMD EPYC, Intel Xeon).", "r²SCAN+rVV10 single point on a slab in our DFT code, with a search for lower electronic states, 2 runs (90 to 95 atoms): 334 to 524 s each on 16 vCPUs (Intel Xeon).", "optB88-vdW single point on a slab in our DFT code, with a search for lower electronic states, 2 runs (90 to 95 atoms): 820 to 889 s each on 16 vCPUs (AMD EPYC).", "RPBE single point on a slab in our DFT code, with a search for lower electronic states, 2 runs (90 to 95 atoms): 1,175 to 2,416 s each on 16 vCPUs (AMD EPYC, Intel Xeon).", "searches for saddles and their ends with a learned potential, and not DFT (95 atoms): 40 s on one shared H100.", "rev-vdW-DF2 force constants of an adsorbate by finite differences in our DFT code (95 atoms): 3,022 s on 16 vCPUs (Intel Xeon)."]}